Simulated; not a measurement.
{"film": "amorphous In–Ga oxide (In:Ga = 1:5)", "defect": "an oxygen vacancy", "method": "Plane-wave PAW DFT in VASP 6.6.1, with the potentials In_d, Ga_d_GW, Zn, O and H, at 450 eV, in a periodic amorphous cell of about 72 metal atoms, made self-consistent at the one k-point (¼, ¼, ¼). Each run begins with a rough one in PBEsol, which in a charged cell gives a BRMIX warning, as it starts from neutral atoms. Every run is a single point at a structure that r²SCAN relaxed in our DFT code, in a cell that a learned potential had quenched. A defect's structure is a minimum from a search about one site. It needn't be the lowest there, nor its charge the stable one. The cell has one defect for about 100 O, and a uniform background cancels any charge. Its O are matched to the perfect film's by the least movement, which also names any vacant site, and a distance from the defect is from the nearest of that site and its H. r²SCAN and LAK are meta-GGAs, and HSE06 is a screened hybrid. A shift is a core electron's binding energy, as XPS sees it, less its element's mean in the perfect cell. An initial-state shift has no hole, and is that of the depth of r²SCAN's 1s level, for the metals too. A shift with the hole comes from the cost in total energy of taking an electron from one atom's O 1s, In 3d, Ga 2p or Zn 2p shell and out of the cell, while the valence electrons relax, without spin, and the atoms and the other core electrons are held. That cost less the 1s level's depth is set against its mean over eight O, or two atoms of that metal, drawn at random from the perfect cell, and the difference is added to the initial-state shift. A defect's cell is aligned with the perfect one on the levels of the half of the atoms that lie furthest from the defect. The atoms described are any hydroxyl's O, the nearest metal to any H on metal and, where electrons are trapped, the nearby metal or pair of metals whose spheres gain most s electrons in r²SCAN. Beside an H, those must also match the metals that hold the electrons in our DFT code. If that leaves no O or no metal, the most changed one is added, which is that within 4 Å whose 1s level the defect moves most, up or down. In, Ga and Zn count as bonded to O within 2.65, 2.35 and 2.5 Å, and to H within 2.45, 2.2 and 2.25, and H to O within 1.3.", "film's_making": "The film is modelled by 8 cubic, periodic and stoichiometric cells of 180 atoms, with no surface and no hydrogen of their own. A learned potential cooled each from a melt, at 10 K/ps from 1,900 to 700 K, at no pressure. r²SCAN relaxed the cells to zero pressure, though a cube keeps a shear stress of about 1 GPa, and aged them: it put a vacancy (neutral, and +2) or a proton at each O, or a hydride beside each metal atom, relaxed, undid that and relaxed again, and kept any form that was over 0.04 eV lower with no O–O or metal–metal bond. A wider search can still find lower ones. A sputtered or ALD film isn't made so, and its structure may differ.", "known_errors": "An initial-state shift can have the wrong sign beside a defect: in our first 450 or so defects, r²SCAN's hole added 0.4 to 1.0 eV at a hydroxyl, and took 0.3 to 1.0 eV from a metal with trapped electrons, 0.2 ± 0.1 from a hydride's metal and 0.1 ± 0.2 from an O beside a vacancy. Beside a charged defect that was alone, with no free carriers, the shifts would be roughly 0.2 eV higher for each positive charge and lower for each negative one, which can be 100% of them, and that isn't added. The few drawn atoms leave the zero of the shifts with a hole unsure by about 0.04 eV, or 8% of a shift of 0.5 eV. In five defects' cells, a cutoff of 600 eV or four k-points moved r²SCAN's shifts by at most 0.01 eV, or 2% of their mean size. Between gases, such shifts were within about 5% of those of PySCF with all electrons, though each metal had only two or three gases. No larger cell was tried, and no second code has repeated a film.", "lab_check": "Against hydroxyls' measured O 1s shifts in eight crystalline hydroxides and oxyhydroxides, r²SCAN's were 14% (0.16 eV) off on average, mostly too small, which passes our bar of 25%. LAK's and HSE06's were 12% off. In amorphous InGaZnO₄, ZnGa₂O₄ and ZnAl₂O₄, seven separations of O 1s from a metal's line, less the same in that metal's own oxide, were 92% (0.23 eV) off in r²SCAN, which misses that bar, though the sources themselves scatter by 0.1 to 0.3 eV. The shifts of metal–metal bonds in GaSe and InSe had the right sign and were 33% too small, but are too few for a test. No shift at a vacancy or a hydride was checked.", "series": "XPS shifts: oxygen vacancies in amorphous In–Ga oxide (In:Ga = 1:5)", "cell": {"name": "cell 2, site 177, from a later search", "atoms_with_no_defect": "In12 Ga60 O108", "side_Å": 12.98, "film's_density_g/cm³": 5.5}, "charge": "+2", "metals_about_the_vacant_site_in_the_perfect_film": "Ga3", "atoms_within_4_Å_of_the_defect_or_described_below,_by_their_numbers_in_this_cell,_xyz_in_Å": "the vacant site: 0.00 0.00 0.00; Ga 71: -1.17 1.51 -0.86; O 154: -2.07 -0.32 -1.04; Ga 42: -1.80 -1.72 0.08; O 164: -1.78 1.79 0.87; O 145: -0.01 0.06 2.75; O 85: 0.91 2.35 1.21; O 163: -0.48 1.02 -2.57; Ga 56: -0.56 1.71 2.20; O 108: 2.53 1.02 -1.15; O 94: -0.48 -2.97 -0.32; O 105: -2.22 -1.19 1.78; Ga 13: 2.55 1.76 0.51; O 139: 2.86 0.09 1.37; Ga 18: 1.73 -0.56 2.64; O 155: 2.10 -2.37 -0.61; O 113: 0.98 -2.18 2.17; Ga 19: 0.69 -2.77 -1.81; O 146: -0.23 -1.70 -2.99; Ga 45: -0.75 -1.75 2.88; O 96: -0.37 3.16 -1.37; Ga 43: -1.58 -0.36 -3.17; In 3: 3.38 -0.93 -1.35; O 135: -2.91 2.12 -1.33; Ga 61: 1.86 -3.26 0.96", "atoms": [{"line": "O 1s of atom 154", "is": "the most changed O within 4 Å", "neighbours_(and_how_many_O_each_metal_has)": "Ga at 1.81 Å (4 O), Ga at 2.03 Å (6 O), Ga at 2.05 Å (5 O), Ga at 2.19 Å (5 O)", "from_the_defect_Å": 2.34, "in_the_perfect_film": "Ga at 1.87 Å (5 O), Ga at 1.95 Å (6 O), Ga at 2.06 Å (6 O), Ga at 2.09 Å (5 O)", "moved_from_there_Å": 0.25, "initial-state_shift_in_r²SCAN_eV": 0.44, "of_which_the_change_from_the_perfect_film_eV": 0.44, "shift_with_the_hole_eV": {"r²SCAN": 0.37, "LAK": 0.36, "HSE06": 0.38}}, {"line": "Ga 2p of atom 71", "is": "the most changed metal within 4 Å", "neighbours": "O at 1.86, 1.90, 1.90, 1.91 and 2.05 Å; nearest metal Ga at 2.67 Å", "from_the_defect_Å": 2.1, "in_the_perfect_film": "O at 1.92, 1.94, 1.95, 1.97, 2.04 and 2.06 Å; nearest metal Ga at 2.76 Å", "moved_from_there_Å": 0.22, "initial-state_shift_in_r²SCAN_eV": 0.0, "of_which_the_change_from_the_perfect_film_eV": 0.4, "shift_with_the_hole_eV": {"r²SCAN": 0.0, "LAK": -0.03, "HSE06": 0.0}}], "other_atoms_within_4_Å": {"columns": "the atom (and its neighbours), its distance from the defect in Å, its initial-state shift in r²SCAN, and the change in that from the perfect film, in eV", "rows": ["Ga 42 (4 O, was 5 O) 2.49 0.05 0.08", "O 164 (Ga3) 2.67 -0.14 0.37", "O 145 (Ga3) 2.75 0.12 0.17", "O 85 (Ga3) 2.79 -0.06 -0.27", "O 163 (Ga3, was InGa3) 2.81 -0.17 0.17", "Ga 56 (4 O) 2.84 -0.05 -0.10", "O 108 (In2Ga) 2.96 -0.09 -0.03", "O 94 (Ga3, was Ga4) 3.03 0.15 -0.09", "O 105 (Ga3) 3.09 0.12 0.24", "Ga 13 (4 O) 3.14 0.25 0.17", "O 139 (Ga3) 3.18 0.62 -0.04", "Ga 18 (4 O) 3.20 0.36 -0.01", "O 155 (InGa2, was In2Ga2) 3.22 0.20 0.03", "O 113 (Ga3) 3.23 0.37 0.04", "Ga 19 (4 O, was 5 O) 3.37 0.00 -0.13", "O 146 (InGa2) 3.45 0.15 0.03", "Ga 45 (5 O) 3.45 0.21 0.07", "O 96 (Ga3) 3.46 -0.45 -0.14", "Ga 43 (5 O) 3.56 -0.08 -0.07", "In 3 (5 O) 3.75 -0.16 -0.04", "O 135 (InGa3) 3.84 -0.21 0.14", "Ga 61 (4 O, was 5 O) 3.87 0.07 -0.01"]}, "initial-state_shifts_in_r²SCAN_of_the_cell's_107_O": {"mean_change_from_the_perfect_film_of_the_14_within_4_Å_eV": 0.08, "greatest_eV": {"here": 1.08, "at_the_same_sites_in_the_perfect_film": 1.13}, "number_over_+0.8_eV": {"here": 2, "at_the_same_sites_in_the_perfect_film": 2}}, "rough_addition_to_the_shifts_beside_the_defect_if_it_were_alone,_with_no_background_or_free_carriers,_as_a_point_charge_in_the_film's_calculated_static_permittivity_eV": 0.44, "mean_seconds_for_one_hole_on_16_vCPUs,_with_the_last_two_starting_from_r²SCAN's_orbitals": {"the start in PBEsol": 318, "r²SCAN": 510, "LAK": 589, "HSE06": 3147}, "run_times": ["r²SCAN ground state, with core levels and field gradients, in VASP, 2 runs (179 to 180 atoms): 622 to 917 s each on 16 vCPUs (Intel Xeon).", "single points with a core hole in r²SCAN, then LAK, then HSE06, in VASP, 2 runs (179 atoms): 4,543 to 4,588 s each on 16 vCPUs (AMD EPYC).", "LAK ground state, with core levels and field gradients, in VASP (179 atoms): 1,076 s on 16 vCPUs (AMD EPYC).", "HSE06 ground state, with core levels and field gradients, in VASP (179 atoms): 4,385 s on 16 vCPUs (AMD EPYC)."]}